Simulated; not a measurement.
{"formula": "CoGeON", "space_group": "P4/mmm", "property": "a calculation that gave no result", "of": {"calculation": "a metal's optical spectrum", "settings": {"wavelength": 633, "thickness": 10, "windows": true}}, "method": {"name": "a metal's optical spectrum, for the crystal as relaxed in r²SCAN", "program": "dft"}, "notes": ["The remaining notes are on the crystal's structure and ground state.", "r²SCAN can give a metal moments that are too large, or that the real one lacks, and can choose the wrong order."], "caution": "The crystal's structure or ground state is in some doubt; see the notes after the results.", "structure": {"cell": {"a": 2.995, "c": 4.375}, "sites": [["Co", "1a", 0, 0, 0], ["Ge", "1d", 0.5, 0.5, 0.5], ["O", "1c", 0.5, 0.5, 0], ["N", "1b", 0, 0, 0.5]], "relaxed_in": "r²SCAN", "starting_structure": "a calculated one from the Open Quantum Materials Database"}, "ground_state": {"method": "r²SCAN", "program": "dft", "energy_above_hull_meV_per_atom": 530, "magnetic_order": "antiferromagnetic"}, "notes_on_the_results": {"notes": ["It was stopped before it finished.", "The remaining notes are on the crystal's structure and ground state.", "In its magnetic order, a distortion strains the crystal by up to 0.3% and shifts atoms by up to 0.09 Å, which is averaged out in the structure that is given."]}, "run_times": {"this_calculation": ["r²SCAN single point with independent-particle optics, unfinished (16 atoms, 1,536 k-points, 74 empty bands, spin-polarised): 5.0 h on 16 vCPUs (AMD EPYC)."]}}